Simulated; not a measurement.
{"subject": "A step of wet etching: the Ge–Sn bond of GeH₂(OH)–SnH₃, attacked in water by F⁻, with 3 further water molecules", "context": "The cluster is a free molecule that stands for one site of GeSn, with no lattice to hold it. The etchant is met in ammonium fluoride and buffered HF. Clusters and etchants are crossed systematically, so this needn't be a workable etch, and one step's rate isn't a film's etch rate.", "cluster_smiles": "[OH][GeH2:1][SnH3:2]", "etchant_smiles": "[F-:3]", "numbered_atoms": "1 is the centre, 2 leaves it, and 3 or an atom like it attacks. Protons on N, O, S and halogens are free to move, so the names are of the starting forms.", "total_charge": -1, "method": {"search": "A learned potential (OrbMol-v2), with a correction for the solvent that we fitted to DFT, searched at random for the complexes, intermediates and saddles, with protons passing directly or by way of the other molecules. It kept only paths on which the named etchant breaks the named bond, though a water may bind the centre too, and which leave the cluster's other bonds whole. So an attack by another of the molecules, on another bond or on a capping group may be faster. Most of that search ran on a quicker network that we taught to copy the potential, which then refined the lowest. All structures are closed shells, so no path by way of radicals, or of the solid's own electrons and holes, was searched.", "structures_and_vibrations": "B3LYP-D4 in PySCF, in a C-PCM continuum of water with SMD's radii (but at least 2 Å for metals), then converged the lowest candidates, followed each saddle downhill to both its ends by relaxations in short steps, and gave the vibrations, by differences of its forces. Its basis is def2-SVP on H to F, and def2-TZVP on heavier atoms without the main groups' f functions, with diffuse functions on N, chalcogens and halogens. Every structure, vibration and energy here is from DFT or beyond. ", "energies": "Final energies are single points by PySCF, in the def2-TZVPD basis with density fitting, in SMD's continuum of water at 25 °C, with SMD18's radii for Br and I and at least 2 Å for each metal. Elements past Kr have def2's scalar-relativistic core potentials, and there is no other relativity, no spin–orbit coupling and no counterpoise correction. The second continuum is C-PCM, with 1.2 times the van der Waals radii (1.32 Å for H, and at least 2.4 Å for metals) and no surface tensions. The values in a vacuum are on the same structures. There most ions with two or more negative charges don't bind their last electrons, which only the basis holds in. CCSD(T) is a composite estimate of its basis limit in a vacuum, with ωB97M-V's solvation energy added: Hartree–Fock in quadruple zeta, MP2's correlation extrapolated from triple and quadruple zeta (both by PySCF), and Psi4's DLPNO-CCSD(T) less its local MP2 in triple zeta, with its normal cut-offs, but for a tight one on pairs and looser ones on triples. The bases are jun-cc-pV(n+d)Z for H, B to F and Al to Cl, cc-pwCVnZ for the d block, and aug-cc-pwCVnZ less its highest diffuse shell for the heavier p block, with core potentials from Cu on. The d block's outer cores and the heavier p block's d shells are correlated, and other cores are frozen. On 14 small reactions of ours, the local approximation was 0.014 eV (0.6% of their mean size) from canonical CCSD(T) on average, and at most 0.04 eV (3%), and bound every complex a little too weakly.", "charges_and_bond_orders": "Charges, Wiberg's bond orders (both in intrinsic atomic orbitals) and frontier levels are ωB97M-V's in SMD. Atoms are numbered by their lines in that point's own structure, and angles are in degrees.", "free_energies": "A free energy adds to each method's energy the zero-point and thermal terms of a rigid rotor and harmonic oscillator, with Grimme's free-rotor entropy for soft modes, at 1 mol/L. Each state is the lowest arrangement that was found for it, with no symmetry number or entropy of conformers, so values are for one bond. Changes of conformer and of hydrogen bonds, the moves of protons away from an intermediate's centre or within the reactants' and products' complexes, and a metal's uptake of water are all taken to be fast.", "barriers_and_rates": "The barrier is the largest rise in free energy along the path, from the separate reactants, their complex, or any intermediate that is reached before that rise's top. B3LYP-D4, with estimated thermal terms, judges which minima off the path are so reached. But where such a minimum seemed deep enough to raise the barrier, and its way in lay within about 30 kJ/mol of that top, ωB97M-V at 25 °C settles it for all methods. Every method's barrier is along the path that is lowest by ωB97M-V, which needn't be its own lowest. Rates are Eyring's, with no tunnelling or recrossing. The continuum is that of pure water at 25 °C at every temperature, which is a rough stand-in for a hot or concentrated bath, and its own entropy is counted in the energy. Bringing molecules together costs a gas's entropy here, so a barrier from the separate reactants probably grows too fast with temperature, by roughly 15 kJ/mol in 100 K, and these rates give no reliable activation energy."}, "known_errors": "These calculations missed their check against measurements, in every method. On 31 measured rates of molecules in water, ωB97M-V's barriers are 13 kJ/mol (17%) off on average, which is over a hundredfold in rate. It orders 49 of 53 clearly different pairs of molecules' rates rightly, but its differences are about as far off as the measured ones are large. Against 19 etch rates of Si, Ge and their compounds, each taken as one site's barrier, it's 27 kJ/mol (30%) off, and orders only 16 of 21 clear pairs rightly, so it doesn't predict selectivities. Its 22 activation energies are 30 kJ/mol (51%) too low on average. No molecule tested an oxidation, fluoride's attack on Si, or any bond of Si or Ge but Si–O, and nothing tested HfO₂, ZrO₂, a low-k film or any III–V compound but AlN. In our own tests, three new searches in place of the one, with an earlier and less thorough way of following them up, moved 102 barriers by 4 kJ/mol (6%) on average, 13 of them by over 10, and by at most 26. Converging and vibrating the structures again in a triple-zeta basis on every atom moved 21 smaller cases' barriers by 1.2 kJ/mol (1.4%) on average, and by at most 4. The forces leave out the grid's response. Adding it, on a finer grid, moved 34 structures' free energies by 0.3 kJ/mol on average (0.4% of a typical barrier), and by at most 3.", "separate_reactants": {"about": "The zero of every level is the cluster alone at 1 mol/L, and the etchant together with its waters at 1 mol/L, each in the continuum.", "cluster": {"centre": "Ge2", "centre's_charge": 0.6, "centre's_neighbours": [{"atoms": "Ge2–Sn3", "group": "SnH₃, which leaves", "length_ang": 2.619, "bond_order": 0.94, "charge": 0.57}, {"atoms": "Ge2–O1", "group": "OH", "length_ang": 1.839, "bond_order": 0.73, "charge": -0.9, "hydrogen_bonds_accepted": 0, "angle_from_the_leaving_atom": 110}, {"atoms": "Ge2–H5", "group": "H", "length_ang": 1.547, "bond_order": 0.93, "charge": -0.11, "angle_from_the_leaving_atom": 113}, {"atoms": "Ge2–H6", "group": "H", "length_ang": 1.54, "bond_order": 0.95, "charge": -0.1, "angle_from_the_leaving_atom": 115}], "highest_filled_eV": -9.3, "lowest_empty_eV": 0.994}, "etchant_with_its_waters": {"molecules": "F⁻ + 3 H₂O", "highest_filled_eV": -11.043, "imaginary_modes_counted_as_real_per_cm": ["44i"]}}, "mechanism": "direct: no adduct of the new group was found to lie on the path", "lowest_path_found": [{"point": "the reactants' complex", "molecules": "GeSnH₆O + F⁻ + 3 H₂O", "free_energy_at_25_C_kJ_per_mol": {"ωB97M-V": 29.4, "PBE0-D3(BJ)": 26.7, "r²SCAN-D4": 23.7, "LC-ωPBE-D3(BJ)": 31.4, "ωB97M-V in C-PCM": 30.7}, "energy_without_thermal_terms_by_ωB97M-V_kJ_per_mol": -42.5, "centre": "Ge2", "centre's_charge": 0.59, "centre's_neighbours": [{"atoms": "Ge2–Sn3", "group": "SnH₃, which leaves", "length_ang": 2.621, "bond_order": 0.94, "charge": 0.53}, {"atoms": "Ge2–O1", "group": "OH", "length_ang": 1.826, "bond_order": 0.75, "charge": -0.89, "hydrogen_bonds_accepted": 1, "angle_from_the_leaving_atom": 111}, {"atoms": "Ge2–H9", "group": "H", "length_ang": 1.546, "bond_order": 0.93, "charge": -0.11, "angle_from_the_leaving_atom": 113}, {"atoms": "Ge2–H10", "group": "H", "length_ang": 1.542, "bond_order": 0.95, "charge": -0.1, "angle_from_the_leaving_atom": 113}]}, {"point": "saddle 1", "what": "Between the two ends of its descents, Ge2–F4 forms, Ge2–O7 forms and Ge2–Sn3 breaks.", "unstable_mode_per_cm": "71i", "that_mode_mostly_changes": ["Ge2–Sn3"], "free_energy_at_25_C_kJ_per_mol": {"ωB97M-V": 108.6, "PBE0-D3(BJ)": 107.6, "r²SCAN-D4": 100.4, "LC-ωPBE-D3(BJ)": 126.9, "ωB97M-V in C-PCM": 90.9}, "energy_without_thermal_terms_by_ωB97M-V_kJ_per_mol": 50.2, "centre": "Ge2", "centre's_charge": 1.04, "centre's_neighbours": [{"atoms": "Ge2–Sn3", "group": "SnH₃, which leaves", "length_ang": 3.092, "bond_order": 0.48, "charge": 0.01}, {"atoms": "Ge2–O1", "group": "OH", "length_ang": 1.889, "bond_order": 0.59, "charge": -0.88, "hydrogen_bonds_accepted": 1, "angle_from_the_leaving_atom": 172}, {"atoms": "Ge2–F4", "group": "F", "length_ang": 1.815, "bond_order": 0.56, "charge": -0.6, "hydrogen_bonds_accepted": 0, "angle_from_the_leaving_atom": 82}, {"atoms": "Ge2–H9", "group": "H", "length_ang": 1.53, "bond_order": 0.89, "charge": -0.11, "angle_from_the_leaving_atom": 86}, {"atoms": "Ge2–H10", "group": "H", "length_ang": 1.526, "bond_order": 0.9, "charge": -0.1, "angle_from_the_leaving_atom": 86}]}, {"point": "intermediate 1", "what": "an intermediate with the bond broken and a new group on the centre", "molecules": "GeH₅O₂F + SnH₃⁻ + 2 H₂O", "free_energy_at_25_C_kJ_per_mol": {"ωB97M-V": 81.0, "PBE0-D3(BJ)": 83.7, "r²SCAN-D4": 74.1, "LC-ωPBE-D3(BJ)": 104.3, "ωB97M-V in C-PCM": 60.0}, "energy_without_thermal_terms_by_ωB97M-V_kJ_per_mol": 14.8, "centre": "Ge2", "centre's_charge": 1.2, "centre's_neighbours": [{"atoms": "Ge2–Sn3", "group": "SnH₃, which leaves", "length_ang": 4.411, "bond_order": 0, "charge": -0.2}, {"atoms": "Ge2–O1", "group": "OH", "length_ang": 1.81, "bond_order": 0.74, "charge": -0.84, "hydrogen_bonds_accepted": 1, "angle_from_the_leaving_atom": 52}, {"atoms": "Ge2–F4", "group": "F", "length_ang": 1.853, "bond_order": 0.5, "charge": -0.66, "hydrogen_bonds_accepted": 0, "angle_from_the_leaving_atom": 124}, {"atoms": "Ge2–O7", "group": "OH₂", "length_ang": 2.338, "bond_order": 0.23, "charge": -0.74, "hydrogen_bonds_accepted": 0, "angle_from_the_leaving_atom": 59}, {"atoms": "Ge2–H9", "group": "H", "length_ang": 1.522, "bond_order": 0.91, "charge": -0.11, "angle_from_the_leaving_atom": 69}, {"atoms": "Ge2–H10", "group": "H", "length_ang": 1.522, "bond_order": 0.91, "charge": -0.11, "angle_from_the_leaving_atom": 135}]}, {"point": "saddle 2", "what": "Between the two ends of its descents, H18 moves from O7 to Sn3.", "unstable_mode_per_cm": "1152i", "that_mode_mostly_changes": ["O7–H18", "Sn3–H18"], "free_energy_at_25_C_kJ_per_mol": {"ωB97M-V": 122.7, "PBE0-D3(BJ)": 123.4, "r²SCAN-D4": 104.5, "LC-ωPBE-D3(BJ)": 134.7, "ωB97M-V in C-PCM": 100.9}, "energy_without_thermal_terms_by_ωB97M-V_kJ_per_mol": 65.7, "centre": "Ge2", "centre's_charge": 1.19, "centre's_neighbours": [{"atoms": "Ge2–Sn3", "group": "SnH₄, which leaves", "length_ang": 4.478, "bond_order": 0, "charge": 0.22}, {"atoms": "Ge2–O1", "group": "OH", "length_ang": 1.84, "bond_order": 0.67, "charge": -0.85, "hydrogen_bonds_accepted": 1, "angle_from_the_leaving_atom": 62}, {"atoms": "Ge2–F4", "group": "F", "length_ang": 1.958, "bond_order": 0.4, "charge": -0.71, "hydrogen_bonds_accepted": 0, "angle_from_the_leaving_atom": 135}, {"atoms": "Ge2–O7", "group": "OH", "length_ang": 1.968, "bond_order": 0.5, "charge": -0.84, "hydrogen_bonds_accepted": 1, "angle_from_the_leaving_atom": 42}, {"atoms": "Ge2–H9", "group": "H", "length_ang": 1.533, "bond_order": 0.89, "charge": -0.14, "angle_from_the_leaving_atom": 78}, {"atoms": "Ge2–H10", "group": "H", "length_ang": 1.535, "bond_order": 0.89, "charge": -0.14, "angle_from_the_leaving_atom": 133}], "other_changing_bonds": [{"atoms": "Sn3–H18", "length_ang": 1.897, "bond_order": 0.69}, {"atoms": "O7–H18", "length_ang": 1.386, "bond_order": 0.27}]}, {"point": "the products' complex", "molecules": "GeH₄O₂F⁻ + SnH₄ + 2 H₂O", "free_energy_at_25_C_kJ_per_mol": {"ωB97M-V": 49.2, "PBE0-D3(BJ)": 65.3, "r²SCAN-D4": 50.3, "LC-ωPBE-D3(BJ)": 57.1, "ωB97M-V in C-PCM": 34.8}, "energy_without_thermal_terms_by_ωB97M-V_kJ_per_mol": -8.7, "centre": "Ge2", "centre's_charge": 1.19, "centre's_neighbours": [{"atoms": "Ge2–Sn3", "group": "SnH₄, which leaves", "length_ang": 4.321, "bond_order": 0, "charge": 0.64}, {"atoms": "Ge2–O1", "group": "OH", "length_ang": 1.841, "bond_order": 0.67, "charge": -0.85, "hydrogen_bonds_accepted": 1}, {"atoms": "Ge2–F4", "group": "F", "length_ang": 1.984, "bond_order": 0.38, "charge": -0.73, "hydrogen_bonds_accepted": 0}, {"atoms": "Ge2–O7", "group": "OH", "length_ang": 1.931, "bond_order": 0.55, "charge": -0.89, "hydrogen_bonds_accepted": 1}, {"atoms": "Ge2–H9", "group": "H", "length_ang": 1.536, "bond_order": 0.89, "charge": -0.15}, {"atoms": "Ge2–H10", "group": "H", "length_ang": 1.537, "bond_order": 0.88, "charge": -0.15}]}], "barrier": {"at_25_C_kJ_per_mol": {"ωB97M-V": 122.7, "PBE0-D3(BJ)": 123.4, "r²SCAN-D4": 104.5, "LC-ωPBE-D3(BJ)": 134.7, "ωB97M-V in C-PCM": 100.9}, "range_over_the_methods_kJ_per_mol": 33.8, "that_range_as_percent_of_ωB97M-V's_barrier": 28, "by_ωB97M-V_it_runs": "from the separate reactants to saddle 2", "its_parts_by_ωB97M-V_kJ_per_mol": {"energy_in_a_vacuum": -40.8, "the_continuum": 106.5, "zero_point_energy": -1.9, "thermal_enthalpy": -4.2, "minus_T_times_entropy": 63.0}, "the_same_rise_by_the_structures'_B3LYP-D4_kJ_per_mol": 133.6}, "rates": [{"celsius": 25, "barrier_by_ωB97M-V_kJ_per_mol": 122.7, "log10_of_the_rate_per_second_with_1_mol_per_L_of_etchant": {"ωB97M-V": -8.7, "PBE0-D3(BJ)": -8.8, "r²SCAN-D4": -5.5, "LC-ωPBE-D3(BJ)": -10.8, "ωB97M-V in C-PCM": -4.9}, "log10_of_the_dilute_rate_constant_from_the_separate_reactants_by_ωB97M-V_L_per_mol_s": -8.7}, {"celsius": 80, "barrier_by_ωB97M-V_kJ_per_mol": 133.9, "log10_of_the_rate_per_second_with_1_mol_per_L_of_etchant": {"ωB97M-V": -6.9, "PBE0-D3(BJ)": -7.0, "r²SCAN-D4": -4.3, "LC-ωPBE-D3(BJ)": -8.7, "ωB97M-V in C-PCM": -3.7}}], "net_reaction": {"about": "That bond's reaction with the neutral reagent, between separate molecules in the continuum with no explicit water, each at 1 mol/L but for water, which is pure. Against eight measured equilibria, ωB97M-V's net reactions are 28 kJ/mol (109%) too favourable for the four in which HF replaces a borate's OH, and 6 (47%) off on average for the rest. Against the NBS tables (Wagman et al., J. Phys. Chem. Ref. Data 11, Suppl. 2, 1982), ωB97M-V in SMD hydrates a lone HF 14 kJ/mol (43%) too weakly, and a water 4 kJ/mol (16%) too strongly, which by itself makes the side with HF too high.", "smiles": "F + [OH][GeH2][SnH3] >> [OH][GeH2][F] + [SnH4]", "free_energy_at_25_C_kJ_per_mol": {"ωB97M-V": -39.6, "PBE0-D3(BJ)": -25.4, "r²SCAN-D4": -38.5, "LC-ωPBE-D3(BJ)": -37.2, "CCSD(T)": -29.2, "ωB97M-V in C-PCM": -38.1}, "energy_without_thermal_terms_by_ωB97M-V_kJ_per_mol": -30.4}, "other_saddles_or_held_points": {"about": "These are the structures' own B3LYP-D4 energies, with no thermal terms, above the reactants' complex. None is on the paths above.", "list": [{"between": ["an intermediate with the bond broken and a new group on the centre", "an adduct"], "is_a_saddle": true, "energy_kJ_per_mol": 77.2, "changing_bonds_ang": ["Ge–Sn 3.18"]}, {"between": ["the reactants' complex", "an intermediate with the bond broken and a new group on the centre"], "is_a_saddle": true, "energy_kJ_per_mol": 88.3, "changing_bonds_ang": ["Ge–Sn 3.29", "Ge–F 1.88"]}, {"between": ["intermediate 1", "an adduct"], "is_a_saddle": true, "energy_kJ_per_mol": 102.3, "changing_bonds_ang": ["Ge–Sn 3.09"]}, {"between": ["intermediate 1", "an intermediate with the bond broken and a new group on the centre"], "is_a_saddle": true, "energy_kJ_per_mol": 109.9, "changing_bonds_ang": ["O–H 1.22", "O–H 1.20"]}, {"between": ["the products' complex", "an intermediate with the bond broken and a new group on the centre"], "is_a_saddle": true, "energy_kJ_per_mol": 124.5, "changing_bonds_ang": ["Ge–O 2.08", "Sn–H 1.92", "O–H 1.36"]}, {"between": ["the products' complex", "an intermediate with the bond broken and a new group on the centre"], "is_a_saddle": true, "energy_kJ_per_mol": 133.5, "changing_bonds_ang": ["Sn–H 1.97", "O–H 1.29"]}]}, "starts_in_the_search": 17113, "series": ["MH₂(OH)–M′H₃, in which what changes is the elements M and M′", "GeH₂(OH)–SnH₃ with each etchant"], "structures_ang": {"the separate cluster": ["O -2.188 -0.369 0.430", "Ge -0.466 -1.012 0.365", "Sn 1.177 0.925 -0.275", "H -2.415 0.097 -0.390", "H -0.464 -2.180 -0.650", "H -0.284 -1.564 1.792", "H 0.650 1.684 -1.721", "H 2.761 0.315 -0.523", "H 1.230 2.103 0.971"], "the reactants' complex": ["O -0.771 -1.856 0.120", "Ge 1.048 -1.819 -0.035", "Sn 1.995 0.522 0.665", "F -1.866 -0.017 -1.332", "O 0.086 0.682 -2.903", "O -1.556 -0.384 2.364", "O -1.765 1.771 0.539", "H -1.199 -1.172 -0.474", "H 1.394 -2.193 -1.495", "H 1.495 -2.952 0.911", "H 3.691 0.581 0.387", "H 1.273 1.790 -0.243", "H 1.716 0.835 2.329", "H 0.730 1.091 -2.306", "H -0.664 0.414 -2.303", "H -1.647 0.453 1.857", "H -1.270 -1.016 1.665", "H -1.812 1.112 -0.213", "H -0.880 2.158 0.466"], "saddle 1": ["O -1.766 0.969 -1.291", "Ge -0.024 1.197 -0.596", "Sn 2.724 1.959 0.600", "F -0.054 2.974 -0.969", "O -1.082 -2.322 1.236", "O -3.003 -1.214 -0.358", "O 1.480 -2.074 0.226", "H -1.789 1.041 -2.259", "H 0.761 0.374 -1.618", "H -0.414 0.796 0.824", "H 3.857 0.730 1.220", "H 3.946 2.838 -0.357", "H 2.848 3.026 2.024", "H -1.309 -3.260 1.323", "H -1.799 -1.938 0.667", "H -2.579 -0.388 -0.724", "H -3.759 -0.902 0.162", "H 1.416 -1.661 -0.648", "H 0.547 -2.143 0.539"], "intermediate 1": ["O 0.960 0.163 1.259", "Ge 1.327 -1.474 0.580", "Sn 1.305 2.391 -1.545", "F 2.556 -1.921 1.892", "O -2.648 -0.535 -0.057", "O -1.563 0.499 2.220", "O -0.209 -1.060 -1.134", "H 1.111 0.877 0.596", "H 2.279 -1.499 -0.608", "H 0.275 -2.509 0.953", "H 0.295 3.675 -2.293", "H 2.619 2.629 -2.749", "H 0.532 1.117 -2.581", "H -3.131 -1.353 0.135", "H -2.351 -0.194 0.826", "H -0.622 0.378 1.931", "H -1.655 -0.045 3.017", "H 0.038 -0.269 -1.661", "H -1.118 -0.870 -0.779"], "saddle 2": ["O -0.285 -1.273 1.202", "Ge -0.326 -2.267 -0.346", "Sn 2.268 1.383 -0.295", "F -0.525 -3.836 0.810", "O -2.226 1.192 -0.971", "O -1.131 1.264 1.547", "O -0.084 -0.620 -1.396", "H -0.425 -1.872 1.953", "H 1.010 -2.814 -0.859", "H -1.705 -2.556 -0.957", "H 3.030 2.577 -1.323", "H 1.689 2.427 0.994", "H 3.682 0.709 0.486", "H -1.880 1.335 -0.055", "H -2.055 2.025 -1.437", "H -0.328 1.810 1.504", "H -0.799 0.332 1.453", "H 0.952 0.202 -0.981", "H -0.860 -0.018 -1.329"], "the products' complex": ["O 1.141 0.387 -0.306", "Ge 1.084 -0.473 1.320", "Sn -1.308 2.909 0.089", "F 2.942 0.181 1.560", "O -0.951 -2.941 -0.983", "O 0.566 -1.138 -2.534", "O -0.693 -1.124 0.936", "H 0.802 -0.559 -1.772", "H 1.622 -1.909 1.405", "H 0.669 0.391 2.523", "H -0.020 3.142 1.188", "H -2.426 4.201 0.254", "H -0.724 2.881 -1.518", "H -0.445 -3.715 -0.694", "H -0.865 -2.280 -0.234", "H 0.042 -1.852 -2.110", "H 1.994 0.846 -0.367", "H -2.117 1.442 0.441", "H -1.314 -0.390 0.802"]}, "run_times": ["search by a learned potential (OrbMol-v2) plus a model of solvation, 3 runs (10 to 19 atoms): 170 to 1,672 s each on 16 vCPUs (AMD EPYC, Intel Xeon).", "convergence of saddles, with the descents to their ends, by B3LYP-D4 in C-PCM water, in PySCF, 6 runs (19 atoms): 383 to 1,602 s each on 8 vCPUs (AMD EPYC, Intel Xeon).", "relaxation of the lowest candidates by B3LYP-D4 in C-PCM water, in PySCF, 3 runs (19 atoms): 257 to 521 s each on 8 vCPUs (AMD EPYC, Intel Xeon).", "vibrations by B3LYP-D4 in C-PCM water, in PySCF, 5 runs (19 atoms): 294 to 535 s each on 16 vCPUs (AMD EPYC, Intel Xeon).", "def2-TZVPD single points in PySCF, in four functionals in SMD water, and in ωB97M-V also in C-PCM and a vacuum, 12 runs (2 to 19 atoms): 11 to 531 s each on 4 vCPUs (AMD EPYC, Intel Xeon).", "search by a learned potential (OrbMol-v2) plus a model of solvation, 4 runs (2 to 9 atoms): 11 to 30 s each on 4 vCPUs (AMD EPYC).", "relaxation of the lowest candidates by B3LYP-D4 in C-PCM water, in PySCF, 5 runs (2 to 10 atoms): 12 to 149 s each on 4 vCPUs (AMD EPYC, Intel Xeon).", "vibrations by B3LYP-D4 in C-PCM water, in PySCF, 5 runs (2 to 10 atoms): 7 to 118 s each on 4 vCPUs (AMD EPYC, Intel Xeon)."]}